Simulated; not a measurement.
{"formula": "Nd2Co3Ga9", "space_group": "Cmcm", "property": "orbital make-up of the electronic states", "method": {"name": "r²SCAN, with Löwdin's projections of the states", "program": "our DFT code", "known_error": "In our tests on 61 crystals, our DFT code and VASP agreed within 0.05 eV on a centre and 1 point on a share nine times in ten, but another choice of orbitals often changes a share by 10 to 60% of itself, and typically moves a centre by 0.1 eV, or by 0.3 for an early metal's d and 0.7 for a metal's p."}, "notes": ["Our DFT code projects the states on free atoms' orbitals, made orthogonal by Löwdin's method, and our own script averages over energy, so counts and shares are approximate.", "A shell's centre is the mean energy of the middle 80% of its filled states, over all its element's atoms, and its marks are the means around their 10% and 90% points. Its count includes its share of the bonds, so a formally empty shell has one too.", "Energies are from the Fermi level, and states are counted down to −12 eV, or −17 for Nd 5d, Ga 4s and Ga 4p. A shell may have gaps between its marks, so its centre is a mean and needn't be a level. Weight in a distant band can pull a mark far out, and the centre too.", "Densities of states are of both spins, and are converged to about 5%, except beside narrow peaks and in dips. Those at the Fermi level are averaged over about 0.1 eV, so beside a steep edge they take in its tail.", "The rest of the states lies in shells that aren't named, such as most elements' outer s, or in no orbital, as between the atoms. Most metals' empty p shells aren't projected on, so their neighbours' counts and shares take in part of that weight.", "The d shell of Nd is wide enough to take in part of the neighbours' states, so its weight in the filled states and at the Fermi level can be too high.", "The remaining notes are on the crystal's structure and ground state.", "Nd is calculated as trivalent, with its 4f electrons held in the core, so their moment and levels are left out. Its PAW file is pslibrary's, regenerated with an added f projector that was set by agreement with VASP.", "r²SCAN puts the magnetic metals Cr, Fe and Co too low in energy beside many of their compounds, so one that has been made can seem unstable, most of all where that element is among its competing phases."], "values": {"filled_shells": {"Nd 5d": {"electrons_per_atom": 2.5, "centre_eV": -2.69, "lower_mark_eV": -6.9, "upper_mark_eV": -0.4}, "Co 3d": {"electrons_per_atom": 8.0, "centre_eV": -1.36, "lower_mark_eV": -2.9, "upper_mark_eV": -0.6}, "Ga 4s": {"electrons_per_atom": 1.0, "centre_eV": -6.46, "lower_mark_eV": -10.0, "upper_mark_eV": -2.7}, "Ga 4p": {"electrons_per_atom": 2.1, "centre_eV": -3.5, "lower_mark_eV": -8.4, "upper_mark_eV": -0.8}}, "states_at_the_fermi_level_per_eV_per_atom": 0.4, "mean_states_per_eV_per_atom_in_ranges_from_the_fermi_level": {"−1.5 to 0 eV": 1.07, "−0.3 to 0 eV": 0.5, "0 to 0.3 eV": 0.29, "0 to 1.5 eV": 0.33}, "shares_at_the_fermi_level_percent": {"Co 3d": 45, "Ga 4p": 29, "Nd 5d": 19, "Ga 4s": 4, "the rest": 3}, "states_at_the_fermi_level_per_eV_per_atom_of_its_element": {"Nd 5d": 0.54, "Co 3d": 0.84, "Ga 4s": 0.022, "Ga 4p": 0.18}}, "structure": {"cell": {"a": 12.72, "b": 7.385, "c": 9.548}, "sites": [["Nd", "8g", 0.1649, 0.1673, 0.25], ["Co", "4a", 0, 0, 0], ["Co", "8e", 0.3298, 0, 0], ["Ga", "4c", 0, 0.8735, 0.25], ["Ga", "8f", 0, 0.3371, 0.0542], ["Ga", "8g", 0.1042, 0.5601, 0.25], ["Ga", "16h", 0.1647, 0.1692, 0.568]], "relaxed_in": "r²SCAN", "starting_structure": "a calculated one from the Materials Project"}, "ground_state": {"method": "r²SCAN", "program": "our DFT code", "energy_above_hull_meV_per_atom": 30, "magnetic_order_without_4f_moments": "none"}, "notes_on_the_results": {"notes": ["Within 1.5 eV of the Fermi level the density of states, per eV and atom and averaged over about 0.1 eV, is highest (1.88) at −1.10 eV. It stays above half of that from −1.63 to −0.73 eV, which reaches beyond those 1.5 eV. Within 1.5 eV of the Fermi level it is lowest (0.085) at +0.65 eV."]}, "run_times": {"this_property": ["Our DFT code, r²SCAN single point with density of states (28 atoms, 144 k-points, 847-point k-mesh for the density of states): 84 s on 16 vCPUs (AMD EPYC)."]}}